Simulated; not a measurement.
{"material": "amorphous Zn₅₉In₂₃Si₁₈ oxide", "family": "amorphous oxide semiconductors", "design": {"base": "Zn", "second": "Si", "second_percent": 18, "third": "In", "third_percent": 23, "fourth": null, "fourth_percent": 0}, "nominal_atomic_percent": {"In": 10.02, "O": 56.43, "Si": 7.84, "Zn": 25.71}, "method": "One cell of this glass, which learned potentials quenched from the melt and DFT then relaxed. One cell's values scatter about the glass's. Springs kept the hot anions from pairing. So fast a quench leaves more disorder than a real glass has, and the composition may really crystallise or unmix. VASP then calculated the cells in r²SCAN+rVV10 at one k-point, without spin. A cell counts as relaxed if no force is over 0.15 eV/Å. A learned potential proposes how the ions follow a strain or a field, and directions in which it slides are pinned. That can leave one cell's modulus a fifth too high. The moduli are Voigt's averages, an upper bound. Neighbours are counted within 1.32 times the cation's usual distance to its three nearest anions, and their means are over the cations. The mean bond length averages each kind of bond's median. The formation energy is from the elements' crystals and molecules, whose runs had their own cutoff and k-meshes, with no correction. The electrons' responses are plain r²SCAN's. ε∞ is from our DFT code, by perturbation theory on a 3×3×3 mesh, with the cells as VASP had relaxed them. The ions' part of κ is VASP's, with Born charges from a finite field at one k-point. The spectrum is VASP's, of independent electrons on a 3×3×3 mesh, with the empty bands raised by HSE06's shift. Tauc's line is fitted where α is 30,000 to 200,000 per cm, and no gap is given where it ends well below the cells' lowest transitions. The index is at 633 nm, from our DFT code's ε∞, with that spectrum's dispersion.", "check_against_measurements": {"summary": "Against measurements on dense films and bulk glasses of oxides and oxynitrides, this method's mean error, and its root-mean-square error in a change, were: density 1% low and 5% (45 cases); Young's modulus 18% low and 21% (29 cases); index 1% high and 3% (34 cases); dielectric constant κ 3% low and 37% (76 cases); Tauc gap 13% low and 23% (31 cases, and 1 with no value). Over amorphous materials of all sorts, they were 1% high and 2% for 50 bond lengths, and 1% high and 13% for 53 coordination numbers. No formation energy or thermal conductivity was compared. Those cases had ε∞ from VASP's finite field at one k-point, so the index and κ with our DFT code's ε∞ haven't been compared with measurements.", "properties": {"density": {"bar": "met", "least_change_taken_as_resolved": "12%"}, "Young's modulus": {"bar": "missed, with an error in a change of 21% (23% among films), against a bar of 11% and 64% for predicting no change", "least_change_taken_as_resolved": "26%"}, "refractive index": {"bar": "missed, with an error in a change of 4.1% among films, against a bar of 3.5% and 19% for predicting no change", "least_change_taken_as_resolved": "7%"}, "dielectric constant κ": {"bar": "missed, with an error in a change of 37% (45% among films), against a bar of 15% and 90% for predicting no change", "least_change_taken_as_resolved": "57%"}, "mean bond length": {"bar": "missed, with an error in a change of 2.7% among films, against a bar of 2% and 22% for predicting no change", "least_change_taken_as_resolved": "4%"}, "mean coordination number": {"bar": "missed, with an error in a change of 13% (15% among films), against a bar of 10% and 69% for predicting no change", "least_change_taken_as_resolved": "17%"}}}, "atoms_in_the_cell": {"In": 10, "O": 57, "Si": 8, "Zn": 26}, "density_g_per_cm3": 5.175, "youngs_modulus_gpa": 94.255, "mean_coordination": 4.455, "mean_bond_length_angstrom": 1.98, "formation_energy_ev_per_atom": -1.939, "static_dielectric_constant": 11.444, "refractive_index": 1.942, "bulk_modulus_gpa": 99.763, "shear_modulus_gpa": 35.103, "electronic_dielectric_constant": 3.629, "hse06_gap_between_levels_at_gamma_ev": 2.761, "failures": [], "structure_from_the_learned_potential": {"cubic_cell_side_angstrom": 10.875, "positions_angstrom": {"In": [[5.188, 8.78, 3.163], [9.792, 9.51, 1.13], [9.605, 4.741, 7.436], [2.413, 2.026, 8.568], [10.711, 9.961, 8.264], [1.62, 4.575, 6.116], [8.733, 7.999, 6.564], [8.096, 1.868, 7.437], [4.483, 9.128, 10.721], [9.277, 6.778, 9.852]], "O": [[8.223, 0.601, 5.628], [4.29, 2.806, 2.054], [8.961, 0.245, 8.792], [9.693, 2.844, 8.31], [2.613, 4.067, 4.26], [10.786, 5.365, 10.499], [10.578, 4.589, 5.514], [8.969, 9.708, 3.341], [0.89, 0.774, 9.219], [4.351, 2.312, 9.362], [9.114, 7.293, 4.612], [0.895, 10.868, 4.055], [0.896, 4.789, 8.105], [7.163, 9.346, 7.004], [2.479, 9.257, 0.205], [5.171, 4.124, 5.263], [3.05, 9.183, 4.107], [4.742, 7.238, 9.563], [2.308, 6.234, 9.929], [5.223, 4.725, 8.478], [8.174, 3.611, 6.052], [6.817, 6.672, 6.7], [9.897, 6.853, 7.781], [7.261, 7.642, 2.765], [2.997, 6.121, 6.529], [10.711, 0.41, 0.902], [6.793, 2.218, 1.452], [4.841, 7.172, 4.473], [6.884, 2.694, 9.228], [7.534, 8.017, 9.864], [1.514, 6.341, 3.842], [6.019, 9.877, 4.82], [5.844, 10.5, 9.996], [5.422, 4.158, 0.114], [8.11, 10.653, 0.725], [10.451, 8.64, 10.093], [9.43, 4.754, 3.034], [9.781, 7.641, 2.038], [1.973, 3.565, 10.109], [4.02, 8.653, 7.061], [1.256, 4.261, 1.999], [9.417, 2.886, 0.383], [8.039, 5.265, 8.817], [9.739, 1.775, 3.365], [2.194, 1.313, 1.481], [6.229, 4.559, 2.607], [8.051, 5.731, 0.513], [1.744, 8.806, 8.24], [3.519, 5.547, 2.213], [2.18, 10.499, 6.272], [4.926, 10.351, 1.799], [5.069, 7.665, 1.271], [3.4, 0.922, 4.31], [2.912, 3.019, 6.808], [3.413, 0.019, 8.475], [10.153, 9.537, 6.36], [6.131, 0.915, 6.896]], "Si": [[1.251, 4.969, 9.665], [6.878, 10.619, 5.981], [5.717, 3.406, 1.594], [2.193, 5.074, 3.034], [2.888, 9.718, 7.501], [5.478, 3.465, 9.465], [8.765, 8.121, 3.243], [2.365, 10.559, 4.652]], "Zn": [[2.916, 7.401, 4.924], [1.426, 8.018, 10.101], [4.246, 4.587, 6.892], [5.645, 8.136, 6.092], [10.053, 1.642, 9.869], [10.295, 4.367, 1.311], [6.888, 7.324, 0.708], [4.04, 6.197, 0.377], [2.587, 3.136, 1.027], [0.568, 1.241, 2.586], [4.92, 5.406, 3.738], [8.767, 1.526, 1.675], [9.864, 10.738, 4.757], [9.318, 3.297, 4.436], [1.602, 0.065, 0.109], [6.803, 4.887, 6.029], [6.333, 0.43, 0.887], [3.826, 0.895, 2.405], [3.375, 7.033, 8.205], [7.714, 9.939, 9.641], [6.456, 6.52, 8.706], [5.236, 0.695, 8.547], [8.199, 3.933, 10.2], [7.851, 5.562, 2.41], [10.487, 6.012, 4.091], [3.847, 2.647, 4.96]]}}, "structure_relaxed_by_dft": {"cubic_cell_side_angstrom": 10.853, "positions_angstrom": {"In": [[5.169, 8.759, 3.142], [9.762, 9.489, 1.112], [9.588, 4.73, 7.429], [2.403, 2.006, 8.547], [10.687, 9.927, 8.237], [1.615, 4.553, 6.101], [8.701, 7.982, 6.555], [8.086, 1.861, 7.433], [4.466, 9.12, 10.669], [9.248, 6.759, 9.831]], "O": [[8.222, 0.608, 5.623], [4.288, 2.809, 2.081], [8.949, 0.244, 8.757], [9.697, 2.831, 8.292], [2.605, 4.055, 4.249], [10.757, 5.356, 10.483], [10.548, 4.581, 5.509], [8.962, 9.701, 3.326], [0.888, 0.749, 9.184], [4.334, 2.305, 9.346], [9.071, 7.277, 4.603], [0.907, 0.04, 4.075], [0.895, 4.782, 8.086], [7.148, 9.355, 7.008], [2.471, 9.208, 0.226], [5.174, 4.111, 5.255], [3.034, 9.175, 4.123], [4.717, 7.247, 9.521], [2.308, 6.2, 9.925], [5.217, 4.723, 8.468], [8.155, 3.588, 6.053], [6.815, 6.672, 6.678], [9.884, 6.85, 7.769], [7.237, 7.642, 2.742], [2.984, 6.1, 6.514], [10.695, 0.405, 0.894], [6.788, 2.213, 1.456], [4.829, 7.164, 4.459], [6.874, 2.679, 9.207], [7.51, 7.998, 9.831], [1.506, 6.338, 3.835], [6.034, 9.849, 4.789], [5.837, 10.483, 9.961], [5.413, 4.144, 0.122], [8.095, 10.632, 0.707], [10.42, 8.616, 10.069], [9.404, 4.744, 3.04], [9.764, 7.619, 2.037], [1.956, 3.535, 10.091], [4.006, 8.637, 7.018], [1.248, 4.246, 1.991], [9.4, 2.874, 0.385], [8.017, 5.248, 8.784], [9.725, 1.771, 3.365], [2.2, 1.308, 1.468], [6.23, 4.56, 2.617], [8.027, 5.719, 0.504], [1.736, 8.758, 8.216], [3.507, 5.537, 2.2], [2.19, 10.527, 6.298], [4.913, 10.328, 1.776], [5.038, 7.657, 1.258], [3.43, 0.919, 4.311], [2.908, 3.001, 6.795], [3.416, 10.823, 8.533], [10.152, 9.491, 6.328], [6.102, 0.937, 6.855]], "Si": [[1.243, 4.944, 9.651], [6.867, 10.612, 5.96], [5.715, 3.406, 1.608], [2.182, 5.068, 3.026], [2.885, 9.691, 7.503], [5.467, 3.457, 9.451], [8.74, 8.115, 3.234], [2.371, 10.56, 4.67]], "Zn": [[2.903, 7.398, 4.936], [1.41, 7.98, 10.098], [4.242, 4.573, 6.88], [5.632, 8.128, 6.071], [10.053, 1.631, 9.865], [10.264, 4.349, 1.322], [6.849, 7.302, 0.693], [4.002, 6.198, 0.37], [2.605, 3.133, 1.024], [0.573, 1.254, 2.569], [4.895, 5.394, 3.734], [8.745, 1.517, 1.677], [9.862, 10.737, 4.743], [9.292, 3.29, 4.437], [1.612, 0.047, 0.106], [6.802, 4.881, 6.021], [6.321, 0.435, 0.868], [3.83, 0.894, 2.402], [3.339, 7.008, 8.182], [7.69, 9.917, 9.586], [6.432, 6.518, 8.681], [5.229, 0.697, 8.511], [8.186, 3.924, 10.184], [7.84, 5.577, 2.413], [10.461, 6.01, 4.085], [3.862, 2.642, 4.948]]}}, "run_times": ["r²SCAN response to a field in our DFT code, 4 runs (101 atoms): 25 to 28 s each on one H100."]}